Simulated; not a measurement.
{"formula": "Mg6Ge2Si", "space_group": "Immm", "property": "Seebeck coefficient against doping and temperature", "of": {"carriers": "electrons"}, "method": {"name": "Boltzmann equation at a constant relaxation time, on r²SCAN's bands with spin–orbit coupling", "program": "The DFT code and BoltzTraP2 26.3.1", "known_error": "In our tests on 18 doped crystals with gaps under 1 eV in r²SCAN, it missed 76 measured coefficients by 24 μV/K in the median, and nine in ten by under 100."}, "notes": ["BoltzTraP2 interpolated the bands from 578 k-points that symmetry leaves distinct, and misses further points near the edges by about 3 meV.", "The undoped values hang on the gap, and the coefficient above all on the assumption that electrons and holes have the same relaxation time. At 300 K they hold only for a perfect crystal, since a real one's defects can outnumber so few carriers.", "Each mass is that of one parabolic band with as many electrons and the same conductivity or Seebeck coefficient. Those are of the electrons alone, and count the undoped crystal's own among them.", "The values without an axis are for grains of all orientations side by side.", "While one sign of carrier conducts, the coefficient depends on how the relaxation time changes with energy, and not on its length. The second set of values has scattering in proportion to the density of states, which in doped crystals missed measurements by more, nearly always falling short, and sometimes had the wrong sign.", "Doping only moves the Fermi level in the static crystal's bands, which is crude at 10²¹ per cm³. Phonon drag and polarons are left out, and whether the crystal can be so doped or so heated isn't calculated."], "caution": "Some of these results are doubtful; see the notes after them.", "structure": {"cell": {"a": 4.495, "b": 6.357, "c": 13.485}, "sites": [["Mg", "4g", 0, 0.2509, 0], ["Mg", "8l", 0, 0.2495, 0.3338], ["Ge", "4i", 0, 0, 0.1667], ["Si", "2c", 0.5, 0.5, 0]], "relaxed_in": "r²SCAN", "starting_structure": "a calculated one from the Materials Project"}, "values": {"net_doping_per_cm3": [1e+18, 1e+19, 1e+20, 1e+21], "seebeck_coefficient_microvolt_per_K": {"300 K": [-424, -233, -86, -31], "600 K": [-214, -319, -158, -64], "900 K": [-57, -188, -212, -95]}, "seebeck_coefficient_with_scattering_by_density_of_states_microvolt_per_K": {"300 K": [-367, -180, -46, -12], "600 K": [-318, -261, -97, -27], "900 K": [-194, -228, -140, -42]}, "seebeck_coefficient_by_axis_microvolt_per_K": {"a": {"300 K": [-425, -233, -85, -35], "600 K": [-212, -320, -159, -69], "900 K": [-58, -188, -214, -99]}, "b": {"300 K": [-423, -232, -85, -35], "600 K": [-215, -319, -158, -69], "900 K": [-61, -190, -214, -99]}, "c": {"300 K": [-426, -234, -86, -21], "600 K": [-215, -320, -158, -53], "900 K": [-54, -184, -207, -85]}}, "conductivity_over_relaxation_time_1e18_per_ohm_m_s": {"300 K": [0.1, 1.0, 9.1, 75], "600 K": [0.23, 0.95, 8.8, 75], "900 K": [1.4, 1.7, 8.5, 75]}, "conductivity_over_relaxation_time_by_axis_1e18_per_ohm_m_s": {"a": {"300 K": [0.1, 1.0, 9.1, 78], "600 K": [0.23, 0.95, 8.7, 79], "900 K": [1.4, 1.7, 8.5, 79]}, "b": {"300 K": [0.11, 1.0, 9.2, 78], "600 K": [0.23, 0.96, 8.8, 79], "900 K": [1.4, 1.7, 8.6, 79]}, "c": {"300 K": [0.1, 1.0, 9.1, 69], "600 K": [0.23, 0.95, 8.7, 68], "900 K": [1.3, 1.6, 8.4, 67]}}, "undoped_seebeck_coefficient_microvolt_per_K": {"300 K": -165, "600 K": -66, "900 K": -38}, "undoped_seebeck_coefficient_with_scattering_by_density_of_states_microvolt_per_K": {"300 K": -449, "600 K": -266, "900 K": -186}, "undoped_seebeck_coefficient_by_axis_microvolt_per_K": {"a": {"300 K": -157, "600 K": -63, "900 K": -39}, "b": {"300 K": -175, "600 K": -68, "900 K": -42}, "c": {"300 K": -163, "600 K": -66, "900 K": -35}}, "undoped_conductivity_over_relaxation_time_1e18_per_ohm_m_s": {"300 K": 0.0014, "600 K": 0.2, "900 K": 1.3}, "undoped_conductivity_over_relaxation_time_by_axis_1e18_per_ohm_m_s": {"a": {"300 K": 0.0014, "600 K": 0.2, "900 K": 1.4}, "b": {"300 K": 0.0014, "600 K": 0.2, "900 K": 1.4}, "c": {"300 K": 0.0014, "600 K": 0.19, "900 K": 1.3}}, "undoped_carriers_of_each_sign_per_cm3": {"300 K": 8400000000000000.0, "600 K": 1.3e+18, "900 K": 9.1e+18}, "fermi_level_above_the_conduction_band_bottom_eV": {"300 K": [-0.06, 0.0, 0.12, 0.43], "600 K": [-0.15, -0.06, 0.1, 0.42], "900 K": [-0.15, -0.11, 0.06, 0.41]}, "conductivity_mass_in_electron_masses": {"300 K": [0.27, 0.28, 0.31, 0.38], "600 K": [0.3, 0.3, 0.32, 0.37], "900 K": [0.32, 0.32, 0.33, 0.37]}, "seebeck_mass_in_electron_masses": {"300 K": [0.58, 0.59, 0.65, 1.0], "600 K": [0.65, 0.65, 0.71, 1.1], "900 K": [0.74, 0.74, 0.79, 1.1]}, "highest_power_factor_over_relaxation_time_1e10_W_per_m_K2_s": {"300 K": 7.5, "600 K": 31, "900 K": 68}, "doping_at_that_power_factor_per_cm3": {"300 K": 6e+20, "600 K": 1e+21, "900 K": 1e+21}, "seebeck_coefficient_at_that_power_factor_microvolt_per_K": {"300 K": -39, "600 K": -64, "900 K": -95}, "with_a_coefficient_of_at_least_100_microvolt_per_K": {"highest_power_factor_over_relaxation_time_1e10_W_per_m_K2_s": {"300 K": 7.0, "600 K": 26, "900 K": 65}, "doping_at_that_power_factor_per_cm3": {"300 K": 4e+19, "600 K": 3e+20, "900 K": 9e+20}, "seebeck_coefficient_at_that_power_factor_microvolt_per_K": {"300 K": -127, "600 K": -100, "900 K": -100}}, "gap_of_these_bands_eV": 0.39}, "ground_state": {"method": "r²SCAN", "program": "dft", "energy_above_hull_meV_per_atom": 0, "magnetic_order": "none"}, "notes_on_the_results": {"notes": ["The undoped crystal's own electrons and holes change the coefficient by 10 μV/K or more up to 10¹⁹ per cm³ at 600 K and up to 10¹⁹ at 900 K, and the second set's often at heavier doping and lower temperature too. Those values hang on the gap, and on giving electrons and holes the same relaxation time. r²SCAN usually makes a gap too narrow. HSE06 gives these bands a gap of 0.47 eV.", "The bands have a gap of 0.39 eV, against a gap of 0.43 eV without spin–orbit coupling.", "Within 0.3 eV of their bottom, the conduction bands have minima at the zone-boundary point k = (0.5, 0, 0.5) (2 valleys) and at the zone-boundary point k = (0, 0, 1) (one valley). Here k is in the reciprocal axes of the conventional cell. Valleys with a barrier of under 15 meV between them count as one.", "The highest power factor is sought among the dopings of 10¹⁷ to 10²¹ per cm³ that give the coefficient the carriers' own sign, and leave the Fermi level within 0.5 eV of the gap. At 600 and 900 K it is still rising at one of those limits. At 300, 600 and 900 K its coefficient is under 100 μV/K in size, so the carriers' own conduction of heat would leave a poor thermoelectric.", "The remaining notes are on the crystal's structure and ground state.", "In r²SCAN, a gap as narrow as this crystal's is often half the real one, or less."]}, "run_times": {"this_property": ["r²SCAN+SOC single point with band energies, 4 runs (9 atoms, 120 k-points): from 11 s (bands at 42 k-points) to 39 s (bands at 254 k-points) on 16 vCPUs (AMD EPYC), summing to 91 s.", "BoltzTraP2, band interpolation and Boltzmann transport (9 atoms, 9 bands, 578 irreducible k-points): 16 s on 4 vCPUs (AMD EPYC).", "BoltzTraP2, band interpolation and search for valleys (9 atoms, 9 bands, 578 irreducible k-points): 12 s on 4 vCPUs (AMD EPYC).", "Together these used 26 vCPU-minutes."]}}